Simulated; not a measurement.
{"formula": "HfRu5Ga4", "space_group": "P4/mmm", "property": "Bader charges", "method": {"name": "r²SCAN, with Bader's analysis of the density", "program": "our DFT code", "known_error": "In our tests on over 100 crystals, our DFT code's and VASP's mean charges of an element differed by 0.01 e in the median, and by about 0.3 e at most, in perchlorates, where our DFT code's match a calculation with all the electrons."}, "notes": ["Sites are numbered by element in the order of the structure's list, and are given only where an element's atoms differ by 0.05 e or more.", "A Bader charge is not an oxidation state: in a salt it's usually smaller, and in an alloy it also counts how the atoms share the space.", "Our own script averages the atoms' charges, and gives any maximum of the density on a bond between two like atoms of a non-metal or metalloid to those atoms.", "Electrons between the atoms, as in an electride, count as an atom's unless the density has a maximum there.", "The values leave out spin–orbit coupling.", "The remaining notes are on the crystal's structure and ground state.", "The magnetic orders were compared without spin–orbit coupling, which is strong on Ru, and can change which is lowest."], "caution": "The crystal's structure or ground state is in some doubt; see the notes after the results.", "structure": {"cell": {"a": 3.08, "c": 14.961}, "sites": [["Hf", "1a", 0, 0, 0], ["Ru", "1d", 0.5, 0.5, 0.5], ["Ru", "2h", 0.5, 0.5, 0.1095], ["Ru", "2h", 0.5, 0.5, 0.3043], ["Ga", "2g", 0, 0, 0.2066], ["Ga", "2g", 0, 0, 0.4017]], "relaxed_in": "r²SCAN", "starting_structure": "a calculated one from the Alexandria database"}, "values": {"mean_charges_e": {"Hf": 1.58, "Ru": -0.72, "Ga": 0.51}, "charges_of_unlike_sites_e": {"Ru1": -0.54, "Ru2": -0.99, "Ru3": -0.56, "Ga1": 0.48, "Ga2": 0.54}, "mean_basin_volumes_Å3": {"Hf": 11.9, "Ru": 17.0, "Ga": 11.3}}, "ground_state": {"method": "r²SCAN", "program": "our DFT code", "energy_above_hull_meV_per_atom": 55, "magnetic_order": "ferromagnetic", "kind_of_order_is_decided_in_this_method": false}, "notes_on_the_results": {"notes": ["The remaining notes are on the crystal's structure and ground state.", "The magnetic order is undecided, since the lowest states are too close to rank with confidence. DFT often gives a metal weak moments that the real one lacks, so this one's may not be real."]}, "run_times": {"this_property": ["Our DFT code, r²SCAN single point with Bader charges (10 atoms, 676 k-points, spin-polarised): 35 s on 16 vCPUs (AMD EPYC)."]}}